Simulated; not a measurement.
{"title": "SbH₃(g) → SbH₂* + H*, at the two atoms of one dimer (bare Si and bare Ge) on otherwise H-covered Si(001)-2×1", "sort": "dissociative adsorption", "process": "epitaxy on Si from the vapour, or its doping, pretreatment or contamination", "equation": "SbH₃(g) → SbH₂* + H*", "surface": "H-covered Si(001)-2×1: rows of dimers, eight to a cell. Each dangling bond bears H, except at the reacting site. The site is the two atoms of one dimer (Si and Ge), which are bare. What it costs to uncover a site isn't counted. In the equation, * marks a group on the surface.", "molecules": ["stibine"], "series": [{"series": "dissociative adsorption, as the reaction changes (crystal: Si; face: (001)-2×1; cover of the other sites: H; at the two atoms of one dimer (bare Si and bare Ge))", "what_changes": "the reaction", "here": "SbH₃(g) → SbH₂* + H*"}, {"series": "dissociative adsorption, as the site's atoms change (reaction: SbH₃(g) → SbH₂* + H*; crystal: Si; face: (001)-2×1; cover of the other sites: H; site: the two atoms of one dimer)", "what_changes": "the site's atoms", "here": "at the two atoms of one dimer (bare Si and bare Ge)"}, {"series": "dissociative adsorption, as the cover of the other sites changes (reaction: SbH₃(g) → SbH₂* + H*; crystal: Si; face: (001)-2×1; at the two atoms of one dimer (bare Si and bare Ge))", "what_changes": "the cover of the other sites", "here": "H"}], "method": {"slab": "The slab has 7 atomic layers, and was built at the bulk's r²SCAN+rVV10 lattice constants. Its lowest two layers are held, as is the underside's ending of H. The top's reconstruction and cover were chosen, and weren't tested against others. For this record DFT relaxed all but the 64 held atoms of the slab's 158 (GeSi₁₁₁H₄₆), in a periodic cell of 15.37 by 15.37 Å at 90° (2.36 nm²) that is 25 Å high.", "dft": "Plane-wave PAW DFT in our DFT code, with a cutoff of 510 eV (around which the plane waves fade out), the single k-point (0.25, 0.25), Gaussian smearing of 0.02 eV and a dipole correction. Each gas is one molecule in a box, at the same cutoff. Structures were converged on r²SCAN+rVV10's own forces, to 0.03 eV/Å unless a doubt says otherwise, by our optimiser, in which a learned potential only chooses the next point. Each energy is then a single point with a search for lower electronic states, magnetic ones included. The values in HSE06-D3(BJ), rev-vdW-DF2, RPBE and ωB97M-V are such single points on r²SCAN+rVV10's structures, and not those methods' own minima or saddles. RPBE has no dispersion term, so can put a state that dispersion binds, as it does a large adsorbed molecule, far too high.", "search": "Paths were searched with the potential PET-MAD (PET-MAD-S 1.6, learned from r²SCAN without spin), with D3(BJ) added. From 2 choices of reacting atoms it relaxed 109 poses with the bonds half made, tried to climb from 19 of them to saddles, and drove the bonds from 10 other starts, and found 13 paths, repeats included. The choices were of these sorts: SbH₂ goes to the Si atom and H to the Ge atom; SbH₂ goes to the Ge atom and H to the Si atom. 3 of the lowest paths were then tried in DFT. The record gives one that runs downhill from the gas if there is one, and otherwise the lowest, preferring those without side reactions. Each saddle has a negative curvature in DFT, and was followed down on both sides. A lower path, or another reaction altogether, may exist. Any barrier between the gas and the path's start wasn't searched for in DFT.", "clusters": "A value “on a cluster” is the slab's in ωB97M-V, plus the named method's less ωB97M-V's on H15GeSbSi8, which is cut from each structure around the reacting atoms, with H on its 12 cut bonds. A gas is its own cluster. Those runs are our DFT code's, all-electron and scalar-relativistic, with the functionals in x2c-TZVPPall with added diffuse functions, and with no counterpoise correction. CCSD(T) is on restricted Hartree–Fock orbitals, with a frozen core and frozen natural orbitals, in x2c-TZVPPall, and MP2 adds the step to x2c-QZVPPall with diffuse functions, without extrapolating. Whatever the cluster leaves out, such as most of a molecule's binding by dispersion, stays the hybrid's. As a test of the cut, the change from r²SCAN+rVV10 to ωB97M-V in the barrier differs by 0.04 eV between cluster and slab, or 13% of that value.", "zero_point_terms": "They are harmonic, from the vibrations of 10 atoms at and around the reacting bonds, with all the others held. Each is for r²SCAN+rVV10's own states, and needn't suit a method whose value is between others.", "warnings": "The optimiser's points go through the program's interface for dynamics, which can warn of a trajectory's energy whenever the search jumps to an unrelated structure. A real change of electronic state at a given structure shows against its single point, and is then listed as a doubt."}, "known_errors": ["This sort of step missed our check against measurements. Against 3 measured activation energies of hydrides' and HCl's sticking on Si(001) and Ge(001), with zero-point terms added and the lowest of our mechanisms for each, r²SCAN+rVV10 was off by 0.33 eV on average (98% of their mean size), and too low in each. On the same structures the error was 0.26 eV (77%) in HSE06-D3(BJ), 0.21 eV (62%) in rev-vdW-DF2, 0.19 eV (57%) in RPBE. An apparent activation energy of sticking is only a rough measure of the saddle's energy from the gas.", "In 94 random steps of this kind, a second search with two to four times the tries found a path more than 0.1 eV lower, or one with no barrier, in 6, where barriers averaged 1.0 eV. Six slower ones hadn't ended, and neither search can find a mechanism that wasn't among its routes.", "On our structures, mostly of non-metals, VASP's single points repeated 133 of r²SCAN+rVV10's barriers to 0.008 eV on average (1% of their mean size), and 159 reaction energies to 0.012 eV (1%). A finer k-mesh moved such values by under 0.01 eV on average (under 1%), and by 0.17 eV at most.", "Energies are electronic ones, extrapolated to no smearing, with no zero-point, thermal or entropy terms and no spin–orbit coupling. They hold for this slab and coverage, and the slab's size wasn't varied for this case."], "reacting_bonds": {"site_and_mechanism": "SbH₂ goes to the Ge atom and H to the Si atom", "bonds_to_form": ["Sb159–Ge12", "H160–Si11"], "bonds_to_break": ["Sb159–H160"]}, "outcome": "One saddle was found on the path.", "values": [{"quantity": "barrier", "definition": "The energy of the saddle less that of the adsorbed complex. The path itself starts 0.29 eV above the latter, and no barrier between those two was calculated.", "eV": {"r²SCAN+rVV10": 0.33, "CCSD(T) on a cluster": 0.44, "HSE06-D3(BJ)": 0.45, "rev-vdW-DF2": 0.28, "RPBE": 0.27, "ωB97M-V": 0.51}, "agreement": "The slab's 4 methods with dispersion span 0.23 eV, or 70% of r²SCAN+rVV10's value.", "zero_point_term_to_add_eV": {"r²SCAN+rVV10": -0.03}}, {"quantity": "saddle's energy from the gas", "definition": "The energy of the saddle less that of the reactants apart. It's negative where the saddle lies below the gas's level.", "eV": {"r²SCAN+rVV10": -0.52, "CCSD(T) on a cluster": -0.41, "HSE06-D3(BJ)": -0.62, "rev-vdW-DF2": -0.45, "RPBE": -0.03, "ωB97M-V": -0.41}, "agreement": "The slab's 4 methods with dispersion agree on the sign, and span 0.21 eV, or 40% of r²SCAN+rVV10's value.", "zero_point_term_to_add_eV": {"r²SCAN+rVV10": 0.03}}, {"quantity": "reverse barrier", "definition": "The energy of the saddle less that of the path's end.", "eV": {"r²SCAN+rVV10": 2.03, "CCSD(T) on a cluster": 2.24, "HSE06-D3(BJ)": 2.06, "rev-vdW-DF2": 1.81, "RPBE": 1.79, "ωB97M-V": 2.24}, "agreement": "The slab's 4 methods with dispersion span 0.43 eV, or 21% of r²SCAN+rVV10's value.", "zero_point_term_to_add_eV": {"r²SCAN+rVV10": -0.05}}, {"quantity": "adsorption energy", "definition": "The energy of the adsorbed complex less that of the reactants apart. It's negative where the gas binds, before it reacts. Only places near the reacting sites were searched.", "eV": {"r²SCAN+rVV10": -0.84, "CCSD(T) on a cluster": -0.85, "HSE06-D3(BJ)": -1.07, "rev-vdW-DF2": -0.72, "RPBE": -0.31, "ωB97M-V": -0.91}, "agreement": "The slab's 4 methods with dispersion agree on the sign, and span 0.35 eV, or 42% of r²SCAN+rVV10's value. RPBE, without dispersion, has the same sign as r²SCAN+rVV10.", "zero_point_term_to_add_eV": {"r²SCAN+rVV10": 0.06}}, {"quantity": "reaction energy", "definition": "The energy of the path's end less that of the reactants apart. It's negative where the step releases energy. The product is the minimum in which this path ends, and may not be the lowest.", "eV": {"r²SCAN+rVV10": -2.55, "CCSD(T) on a cluster": -2.65, "HSE06-D3(BJ)": -2.68, "rev-vdW-DF2": -2.26, "RPBE": -1.82, "ωB97M-V": -2.65}, "agreement": "The slab's 4 methods with dispersion agree on the sign, and span 0.42 eV, or 16% of r²SCAN+rVV10's value. RPBE, without dispersion, has the same sign as r²SCAN+rVV10.", "zero_point_term_to_add_eV": {"r²SCAN+rVV10": 0.08}}], "rate_constants": {"about": "log₁₀ of rates in s⁻¹ over one saddle at one site, by harmonic transition-state theory. Each takes its method's energies, and r²SCAN+rVV10's quantum vibrations of the atoms that the zero-point terms cover, with those under 50 cm⁻¹ raised to that. The spread is that of the methods with dispersion. It isn't the whole error, since tunnelling, other paths, anharmonic motion and the other atoms' entropy are left out. None is given where a barrier is too low for the theory, or from a molecule that the method binds by under 3kT. They haven't been checked against measurements, and aren't rates of growth or etching.", "tables": [{"of": "From the gas over the saddle. It's for a free site and an ideal gas at 1 Torr, and holds while adsorbed molecules mostly desorb again. None is given where they would mostly fill the site.", "rates": [{"celsius": 400, "log10_per_second": {"r²SCAN+rVV10": null, "CCSD(T) on a cluster": 4.2, "HSE06-D3(BJ)": null, "rev-vdW-DF2": 4.5, "RPBE": 1.4, "ωB97M-V": 4.2}}, {"celsius": 600, "log10_per_second": {"r²SCAN+rVV10": 4.3, "CCSD(T) on a cluster": 3.7, "HSE06-D3(BJ)": null, "rev-vdW-DF2": 3.9, "RPBE": 1.5, "ωB97M-V": 3.7}}, {"celsius": 800, "log10_per_second": {"r²SCAN+rVV10": 3.9, "CCSD(T) on a cluster": 3.4, "HSE06-D3(BJ)": 4.4, "rev-vdW-DF2": 3.6, "RPBE": 1.7, "ωB97M-V": 3.4}, "spread_in_decades": 1.0}, {"celsius": 1000, "log10_per_second": {"r²SCAN+rVV10": 3.7, "CCSD(T) on a cluster": 3.3, "HSE06-D3(BJ)": 4.1, "rev-vdW-DF2": 3.4, "RPBE": 1.8, "ωB97M-V": 3.2}, "spread_in_decades": 0.9}]}, {"of": "From the adsorbed complex over the saddle. The molecule can desorb instead, so this doesn't rank gases by how readily they react.", "rates": [{"celsius": 400, "log10_per_second": {"r²SCAN+rVV10": 9.8, "CCSD(T) on a cluster": 8.9, "HSE06-D3(BJ)": 8.8, "rev-vdW-DF2": 10.1, "RPBE": 10.1, "ωB97M-V": 8.4}, "spread_in_decades": 1.7}, {"celsius": 600, "log10_per_second": {"r²SCAN+rVV10": 10.3, "CCSD(T) on a cluster": 9.6, "HSE06-D3(BJ)": 9.5, "rev-vdW-DF2": 10.5, "RPBE": 10.6, "ωB97M-V": 9.2}, "spread_in_decades": 1.3}, {"celsius": 800, "log10_per_second": {"r²SCAN+rVV10": 10.6, "CCSD(T) on a cluster": 10.0, "HSE06-D3(BJ)": 10.0, "rev-vdW-DF2": 10.8, "RPBE": null, "ωB97M-V": 9.7}, "spread_in_decades": 1.1}, {"celsius": 1000, "log10_per_second": {"r²SCAN+rVV10": 10.8, "CCSD(T) on a cluster": 10.3, "HSE06-D3(BJ)": 10.3, "rev-vdW-DF2": 11.0, "RPBE": null, "ωB97M-V": 10.1}, "spread_in_decades": 0.9}]}, {"of": "Backwards from the path's end over the saddle.", "rates": [{"celsius": 400, "log10_per_second": {"r²SCAN+rVV10": -2.2, "CCSD(T) on a cluster": -3.9, "HSE06-D3(BJ)": -2.5, "rev-vdW-DF2": -0.7, "RPBE": -0.5, "ωB97M-V": -3.9}, "spread_in_decades": 3.2}, {"celsius": 600, "log10_per_second": {"r²SCAN+rVV10": 1.2, "CCSD(T) on a cluster": -0.1, "HSE06-D3(BJ)": 1.0, "rev-vdW-DF2": 2.4, "RPBE": 2.5, "ωB97M-V": -0.1}, "spread_in_decades": 2.5}, {"celsius": 800, "log10_per_second": {"r²SCAN+rVV10": 3.3, "CCSD(T) on a cluster": 2.3, "HSE06-D3(BJ)": 3.2, "rev-vdW-DF2": 4.3, "RPBE": 4.4, "ωB97M-V": 2.3}, "spread_in_decades": 2.0}, {"celsius": 1000, "log10_per_second": {"r²SCAN+rVV10": 4.8, "CCSD(T) on a cluster": 3.9, "HSE06-D3(BJ)": 4.7, "rev-vdW-DF2": 5.6, "RPBE": 5.7, "ωB97M-V": 3.9}, "spread_in_decades": 1.7}]}]}, "notes": ["HSE06-D3(BJ)'s values are less sure, since the program warned of the surface before the step (dispersion reference change)."], "states": {"about": "All of these are r²SCAN+rVV10's, unless a key names another method. An atom's number is its place in the cell, and a bonded neighbour is any atom within about 1.3 times the sum of the covalent radii, which at a saddle can be a mere contact. Energies count from the surface before the step, with any arriving gas far away. An imaginary wavenumber is from DFT's curvature along a direction that the optimiser's model gave, so its size is a lower limit. Stiff vibrations are the harmonic ones above 1300 cm⁻¹, of the atoms around the reacting bonds alone. Bader's charges are left out where their basins were doubtful, and on a slab with covalent bonds between like atoms, where their signs can mislead. Löwdin's are on another scale, and are too positive by the electrons that their orbitals miss, as their mean shows. A slab's gap and edges are those of the whole thin slab at its k-points, surface states and underside included, so they aren't the material's own. Those points omit Γ, so they can overstate even the slab's gap, and serve only to compare states. Where a molecule has no bound empty level, its LUMO is a state of its box. The dipole is the whole cell's, and is positive where its positive end is on top.", "in_order": [{"state": "the surface before the step", "is": "a minimum", "bonded_neighbours_Å": {"Si11": "Si23 2.33, Si27 2.33, Ge12 2.40", "Ge12": "Si11 2.40, Si24 2.46, Si28 2.46"}, "loewdin_charges_e": {"Si11": 0.26, "Ge12": -0.19, "mean of all atoms": 0.04}, "gap_eV": {"r²SCAN+rVV10": 1.22, "HSE06-D3(BJ)": 1.63}, "band_edges_from_the_vacuum_eV": {"r²SCAN+rVV10": {"highest_filled": -5.27, "lowest_empty": -4.05}, "HSE06-D3(BJ)": {"highest_filled": -5.46, "lowest_empty": -3.83}}, "dipole_e_Å": 0.15}, {"state": "the arriving gas", "is": "a molecule of SbH₃", "lengths_Å": {"Sb159–H160": 1.71}, "stiff_vibrations_per_cm": [1952, 1958, 1958], "bonded_neighbours_Å": {"Sb159": "H162 1.71, H161 1.71, H160 1.71", "H160": "Sb159 1.71"}, "loewdin_charges_e": {"Sb159": 0.31, "H160": -0.06, "mean of all atoms": 0.04}, "homo_lumo_gap_eV": {"r²SCAN+rVV10": 6.06, "HSE06-D3(BJ)": 6.45}}, {"state": "the adsorbed complex", "is": "a minimum off the path, the lowest that was found with the gas whole, which may lie at another site", "energy_eV": -0.84, "lengths_Å": {"Sb159–H160": 1.69, "Sb159–Si11": 2.62, "Sb159–Ge12": 3.87}, "stiff_vibrations_per_cm": [1973, 2019, 2028], "bonded_neighbours_Å": {"Si11": "Si23 2.35, Si27 2.35, Ge12 2.49, Sb159 2.62", "Ge12": "Si24 2.46, Si28 2.46, Si11 2.49", "Sb159": "H162 1.69, H160 1.69, H161 1.70, Si11 2.62", "H160": "Sb159 1.69"}, "loewdin_charges_e": {"Si11": 0.08, "Ge12": -0.27, "Sb159": 0.71, "H160": -0.02, "mean of all atoms": 0.04}, "gap_eV": {"r²SCAN+rVV10": 1.78, "HSE06-D3(BJ)": 2.18}, "dipole_e_Å": 0.65, "other_bonds_since_the_reactants": "Si11–Sb159 formed"}, {"state": "the path's start", "is": "a minimum", "energy_eV": -0.55, "lengths_Å": {"Sb159–Ge12": 3.51, "H160–Si11": 1.7, "Sb159–H160": 1.86}, "other_bonds_since_the_reactants": "Si11–Sb159 formed"}, {"state": "the saddle", "is": "a saddle", "energy_eV": -0.52, "lengths_Å": {"Sb159–Ge12": 3.18, "H160–Si11": 1.6, "Sb159–H160": 2.0}, "angles_deg": {"H160–Sb159–Ge12": 75, "Sb159–H160–Si11": 116}, "imaginary_wavenumber_per_cm": 51, "stiff_vibrations_per_cm": [1642, 1782, 1951], "bonded_neighbours_Å": {"Si11": "H160 1.60, Si23 2.35, Si27 2.35, Ge12 2.49, Sb159 3.05", "Ge12": "Si28 2.44, Si24 2.44, Si11 2.49, Sb159 3.18", "Sb159": "H162 1.71, H161 1.75, H160 2.00, Si11 3.05, Ge12 3.18", "H160": "Si11 1.60, Sb159 2.00"}, "loewdin_charges_e": {"Si11": 0.19, "Ge12": -0.28, "Sb159": 0.55, "H160": -0.05, "mean of all atoms": 0.04}, "gap_eV": {"r²SCAN+rVV10": 1.26, "HSE06-D3(BJ)": 1.62}, "dipole_e_Å": 0.51}, {"state": "the path's end", "is": "a minimum", "energy_eV": -2.55, "lengths_Å": {"Sb159–Ge12": 2.64, "H160–Si11": 1.49, "Sb159–H160": 4.12}, "stiff_vibrations_per_cm": [1921, 1932, 2153], "bonded_neighbours_Å": {"Si11": "H160 1.49, Si27 2.35, Si23 2.35, Ge12 2.45", "Ge12": "Si24 2.40, Si28 2.40, Si11 2.45, Sb159 2.64", "Sb159": "H161 1.71, H162 1.72, Ge12 2.64", "H160": "Si11 1.49"}, "loewdin_charges_e": {"Si11": 0.18, "Ge12": -0.08, "Sb159": 0.27, "H160": -0.05, "mean of all atoms": 0.04}, "gap_eV": {"r²SCAN+rVV10": 1.98, "HSE06-D3(BJ)": 2.43}, "dipole_e_Å": 0.24}]}, "structures": {"about": "Positions in Å of the reacting groups and the atoms that hold them, with the vacuum along +z. The slab is periodic in its plane, so two bonded atoms may be printed a cell apart. The minima and saddles are r²SCAN+rVV10's.", "the path's start": "Si11 8.62 7.68 14.72; Ge12 11.02 7.69 15.37; Si23 7.80 5.72 13.73; Si24 11.42 5.83 13.81; Si27 7.80 9.64 13.73; Si28 11.42 9.54 13.81; Sb159 8.45 7.98 17.74; H160 7.65 7.60 16.11; H161 6.84 7.60 18.28; H162 8.89 6.34 17.88", "the saddle": "Si11 8.56 7.68 14.76; Ge12 10.99 7.69 15.29; Si23 7.79 5.72 13.74; Si24 11.42 5.80 13.80; Si27 7.80 9.65 13.73; Si28 11.42 9.57 13.79; Sb159 9.01 7.70 17.78; H160 7.82 7.69 16.18; H161 7.39 7.21 18.24; H162 9.45 6.04 17.71", "the path's end": "Si11 8.38 7.69 14.99; Ge12 10.83 7.68 15.03; Si23 7.80 5.76 13.77; Si24 11.42 5.74 13.76; Si27 7.80 9.61 13.77; Si28 11.42 9.63 13.76; Sb159 11.80 7.73 17.49; H160 7.84 7.69 16.38; H161 10.95 6.30 17.88; H162 13.16 6.80 17.00"}, "run_times": ["relaxations with the learned potential PET-MAD and D3(BJ) (158 atoms): 25 s on 8 vCPUs (Intel Xeon).", "r²SCAN+rVV10 relaxation in our DFT code, with the learned potential PET-MAD choosing the steps, 6 runs (158 to 162 atoms): 40 to 175 s each on 16 vCPUs (AMD EPYC).", "r²SCAN+rVV10 single point in our DFT code, with a search for lower electronic states, 9 runs (158 to 162 atoms): 94 to 293 s each on 16 vCPUs (AMD EPYC, Intel Xeon).", "search for the step's paths with the learned potential PET-MAD and D3(BJ) (162 atoms): 3,088 s on 16 vCPUs (Intel Xeon).", "r²SCAN+rVV10 relaxation of a molecule in our DFT code, with the learned potential PET-MAD choosing the steps (4 atoms): 17 s on 8 vCPUs (AMD EPYC).", "r²SCAN+rVV10 single point of a molecule in our DFT code, with a search for lower electronic states (4 atoms): 16 s on 8 vCPUs (AMD EPYC).", "r²SCAN+rVV10 search for saddles and their ends in our DFT code, with the learned potential PET-MAD choosing the steps (162 atoms): 1,391 s on 16 vCPUs (AMD EPYC).", "rev-vdW-DF2 single point of a molecule in our DFT code, with a search for lower electronic states (4 atoms): 13 s on 8 vCPUs (AMD EPYC).", "RPBE single point of a molecule in our DFT code, with a search for lower electronic states (4 atoms): 8 s on 8 vCPUs (AMD EPYC).", "HSE06-D3(BJ) single point of a molecule in our DFT code, with a search for lower electronic states (4 atoms): 15 s on 8 vCPUs (AMD EPYC).", "ωB97M-V single point of a molecule in our DFT code, with a search for lower electronic states (4 atoms): 74 s on 8 vCPUs (Intel Xeon).", "rev-vdW-DF2 single point in our DFT code, with a search for lower electronic states (158 atoms): 65 s on 16 vCPUs (AMD EPYC).", "RPBE single point in our DFT code, with a search for lower electronic states (158 atoms): 49 s on 16 vCPUs (AMD EPYC).", "HSE06-D3(BJ) single point in our DFT code, with a search for lower electronic states (158 atoms): 29 s on one H200.", "ωB97M-V single point in our DFT code, with a search for lower electronic states (158 atoms): 64 s on one H200.", "rev-vdW-DF2 single points on 3 structures in our DFT code, with a search for lower electronic states (162 atoms): 285 s on 16 vCPUs (AMD EPYC).", "RPBE single points on 3 structures in our DFT code, with a search for lower electronic states (162 atoms): 233 s on 16 vCPUs (AMD EPYC).", "HSE06-D3(BJ) single points on 3 structures in our DFT code, with a search for lower electronic states (162 atoms): 58 s on one H200.", "ωB97M-V single points on 3 structures in our DFT code, with a search for lower electronic states (162 atoms): 221 s on one H200.", "r²SCAN+rVV10 force constants by finite differences in our DFT code, 4 runs (158 to 162 atoms): 332 to 1,226 s each on 16 vCPUs (AMD EPYC).", "r²SCAN+rVV10 force constants by finite differences in our DFT code (4 atoms): 52 s on 8 vCPUs (AMD EPYC).", "single points of a molecule or a capped cluster in HSE06-D3(BJ), ωB97M-V, r²SCAN+rVV10, in a triple-zeta basis, in our DFT code, 5 runs (4 to 25 atoms): 6 to 50 s each on 8 vCPUs (AMD EPYC).", "CCSD(T) of a molecule or a capped cluster in a triple-zeta basis, with MP2 in a quadruple-zeta one, in our DFT code, 4 runs (21 to 25 atoms): 57 to 331 s each on 32 vCPUs (AMD EPYC, Intel Xeon).", "CCSD(T) of a molecule or a capped cluster in a triple-zeta basis, with MP2 in a quadruple-zeta one, in our DFT code (4 atoms): 7 s on 8 vCPUs (AMD EPYC)."]}